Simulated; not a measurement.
{"formula": "Ca2Pt3Al9", "space_group": "Cmcm", "property": "phonon spectrum", "method": {"name": "harmonic phonons by finite displacements in r²SCAN", "program": "The DFT code for the forces and phonopy 4.13 for the interpolation, with our own scripts for the force constants and sums", "known_error": "In our tests on crystals that r²SCAN makes metals without moments, the entropy at 298 K was typically 2% from the measured one and at worst 13% too low (13 crystals), the highest optical frequency at Γ, without any longitudinal shift, typically 4% and at worst 14% (14), and the zone's boundary wasn't tested."}, "notes": ["The force constants are from frozen waves at 6 distinct wavevectors, on a superlattice that is at least 15 Å across.", "The electrons are smeared by 0.15 eV, which weakens any anomaly that comes from the Fermi surface.", "The sums over the modes are given whether or not the crystal survives to each temperature, and leave out anharmonicity, thermal expansion and the electrons' part.", "The k-points can move a metal's low modes far: in our tests a denser mesh raised one by half in one metal, and made a large imaginary one real in another.", "An instability that the Fermi surface causes between the calculated wavevectors could be missed, as could a weak one to a uniform strain.", "The Debye temperature is that of a Debye spectrum with the same mean frequency, and can lie far from the usual one, which rests on the sound waves.", "The dispersion's lines are in the reciprocal axes of the conventional cell, and run from Γ up to the wave that doubles the primitive cell. A point with * is interpolated, which is least sure for the lowest branches, and can make a real mode imaginary.", "Wavevectors q are in the reciprocal axes of the conventional cell.", "The values leave out spin–orbit coupling."], "values": {"has_imaginary_modes": false, "highest_frequency_cm-1": 409, "optical_frequencies_at_gamma_cm-1": [74, 83, 98, 101, 101, 102, 107, 116, 118, 119, 119, 120, 121, 121, 124, 134, 134, 138, 157, 158, 164, 165, 172, 174, 174, 179, 182, 184, 190, 193, 195, 200, 203, 214, 220, 225, 237, 239, 240, 242, 247, 247, 249, 249, 250, 259, 262, 267, 269, 274, 274, 281, 289, 290, 292, 293, 303, 308, 313, 313, 317, 324, 324, 325, 327, 327, 336, 336, 340, 344, 345, 357, 357, 360, 363, 363, 369, 378, 380, 400, 409], "frequencies_at_zone_boundary_cm-1": {"q = (0, 0, 1/2)": [57, 57, 58, 58, 84, 84, 100, 100, 102, 102, 116, 116, 119, 119, 119, 119, 121, 121, 131, 131, 151, 151, 153, 153, 163, 163, 168, 168, 180, 180, 187, 187, 196, 196, 206, 206, 223, 223, 239, 239, 240, 240, 243, 243, 250, 250, 261, 261, 261, 261, 263, 263, 270, 270, 272, 272, 298, 298, 309, 309, 311, 311, 316, 316, 318, 318, 323, 323, 324, 324, 339, 339, 344, 344, 360, 360, 361, 361, 367, 367, 391, 391, 397, 397], "q = (1, 0, 0)": [68, 78, 85, 85, 87, 92, 96, 96, 101, 104, 106, 108, 111, 111, 112, 117, 119, 124, 131, 144, 150, 156, 156, 159, 159, 159, 166, 169, 178, 180, 189, 194, 194, 200, 200, 211, 221, 230, 231, 234, 238, 241, 244, 245, 246, 246, 256, 257, 269, 270, 271, 271, 275, 277, 282, 285, 289, 290, 301, 302, 302, 305, 316, 316, 320, 323, 325, 327, 332, 336, 337, 343, 345, 348, 354, 363, 363, 365, 371, 371, 373, 374, 380, 404], "q = (1/2, 1/2, 0)": [72, 76, 80, 82, 89, 95, 97, 98, 100, 101, 104, 108, 112, 112, 113, 116, 122, 124, 130, 145, 146, 153, 156, 156, 171, 173, 174, 177, 177, 179, 186, 189, 192, 192, 200, 206, 218, 220, 239, 240, 240, 243, 246, 252, 253, 253, 254, 257, 259, 260, 264, 264, 271, 274, 284, 285, 293, 294, 299, 302, 303, 305, 311, 313, 315, 324, 330, 332, 333, 339, 345, 346, 348, 352, 357, 357, 361, 361, 364, 367, 374, 376, 380, 404], "q = (1, 0, 1/2)": [82, 82, 87, 87, 91, 91, 94, 94, 100, 100, 106, 106, 107, 107, 116, 116, 125, 125, 129, 129, 142, 142, 147, 147, 165, 165, 166, 166, 181, 181, 195, 195, 204, 204, 216, 216, 227, 227, 234, 234, 236, 236, 242, 242, 256, 256, 259, 259, 260, 260, 268, 268, 274, 274, 284, 284, 298, 298, 299, 299, 309, 309, 310, 310, 317, 317, 324, 324, 327, 327, 340, 340, 355, 355, 361, 361, 364, 364, 372, 372, 372, 372, 392, 392], "q = (1/2, 1/2, 1/2)": [82, 82, 87, 87, 89, 89, 94, 94, 99, 99, 103, 103, 108, 108, 119, 119, 124, 124, 131, 131, 138, 138, 149, 149, 170, 170, 176, 176, 183, 183, 191, 191, 202, 202, 211, 211, 222, 222, 233, 233, 244, 244, 247, 247, 249, 249, 257, 257, 266, 266, 268, 268, 274, 274, 284, 284, 288, 288, 290, 290, 311, 311, 312, 312, 320, 320, 335, 335, 336, 336, 339, 339, 344, 344, 360, 360, 364, 364, 368, 368, 378, 378, 392, 392]}, "dispersion_cm-1": {"(ζ, 0, 0)": {"ζ = 0": [0, 0, 0, 74, 83, 98, 101, 101, 102, 107, 117, 118, 119, 119, 120, 121, 121, 124, 134, 135, 138, 157, 158, 164, 165, 172, 174, 174, 179, 182, 184, 190, 193, 195, 200, 203, 214, 220, 225, 237, 239, 240, 242, 247, 247, 249, 249, 250, 259, 262, 267, 269, 274, 274, 281, 289, 290, 292, 293, 303, 308, 313, 313, 317, 324, 324, 325, 327, 327, 336, 337, 340, 344, 345, 357, 357, 360, 363, 363, 369, 378, 380, 400, 409], "ζ = 1/2*": [43, 46, 72, 79, 91, 95, 99, 99, 100, 104, 106, 108, 110, 114, 120, 120, 122, 128, 131, 139, 141, 156, 157, 163, 164, 171, 172, 174, 177, 180, 189, 189, 193, 196, 201, 201, 218, 225, 234, 234, 237, 243, 245, 245, 247, 250, 252, 254, 255, 262, 262, 265, 278, 282, 282, 289, 294, 296, 301, 301, 306, 311, 313, 316, 321, 324, 326, 327, 329, 334, 335, 340, 342, 344, 359, 359, 363, 363, 368, 368, 373, 378, 395, 406], "ζ = 1": [68, 78, 85, 85, 87, 92, 96, 96, 101, 104, 106, 108, 111, 111, 112, 117, 119, 124, 131, 144, 150, 156, 156, 159, 159, 159, 166, 169, 178, 180, 189, 194, 194, 200, 200, 211, 221, 230, 231, 234, 238, 241, 244, 245, 246, 246, 256, 257, 269, 270, 271, 271, 275, 277, 282, 285, 289, 290, 301, 302, 302, 305, 316, 316, 320, 323, 325, 327, 332, 336, 337, 343, 345, 348, 354, 363, 363, 365, 371, 371, 373, 374, 380, 404]}, "(0, ζ, 0)": {"ζ = 0": [0, 0, 0, 74, 83, 98, 101, 101, 102, 107, 117, 118, 119, 119, 120, 121, 121, 124, 134, 135, 138, 157, 158, 164, 165, 172, 174, 174, 179, 182, 184, 190, 193, 195, 200, 203, 214, 220, 225, 237, 239, 240, 242, 247, 247, 249, 249, 250, 259, 262, 267, 269, 274, 274, 281, 289, 290, 292, 293, 303, 308, 313, 313, 317, 324, 324, 325, 327, 327, 336, 337, 340, 344, 345, 357, 357, 360, 363, 363, 369, 378, 380, 400, 409], "ζ = 1/2*": [67, 72, 82, 89, 89, 92, 95, 96, 101, 104, 105, 108, 111, 114, 115, 121, 122, 122, 128, 144, 146, 152, 161, 161, 162, 165, 173, 177, 179, 187, 188, 189, 189, 192, 200, 205, 217, 223, 239, 240, 242, 244, 246, 247, 248, 254, 254, 258, 259, 260, 264, 271, 273, 279, 283, 286, 290, 290, 291, 295, 304, 311, 313, 315, 316, 327, 330, 336, 336, 337, 343, 346, 348, 350, 351, 357, 360, 364, 366, 368, 373, 373, 395, 396], "ζ = 1": [68, 78, 85, 85, 87, 92, 96, 96, 101, 104, 106, 108, 111, 111, 112, 117, 119, 124, 131, 144, 150, 156, 156, 159, 159, 159, 166, 169, 178, 180, 189, 194, 194, 200, 200, 211, 221, 230, 231, 234, 238, 241, 244, 245, 246, 246, 256, 257, 269, 270, 271, 271, 275, 277, 282, 285, 289, 290, 301, 302, 302, 305, 316, 316, 320, 323, 325, 327, 332, 336, 337, 343, 345, 348, 354, 363, 363, 365, 371, 371, 373, 374, 380, 404]}, "(0, 0, ζ)": {"ζ = 0": [0, 0, 0, 74, 83, 98, 101, 101, 102, 107, 117, 118, 119, 119, 120, 121, 121, 124, 134, 135, 138, 157, 158, 164, 165, 172, 174, 174, 179, 182, 184, 190, 193, 195, 200, 203, 214, 220, 225, 237, 239, 240, 242, 247, 247, 249, 249, 250, 259, 262, 267, 269, 274, 274, 281, 289, 290, 292, 293, 303, 308, 313, 313, 317, 324, 324, 325, 327, 327, 336, 337, 340, 344, 345, 357, 357, 360, 363, 363, 369, 378, 380, 400, 409], "ζ = 1/4*": [32, 32, 47, 71, 77, 99, 101, 101, 102, 104, 116, 118, 118, 119, 120, 120, 121, 122, 132, 136, 139, 155, 156, 163, 164, 167, 170, 170, 178, 182, 182, 191, 194, 197, 200, 206, 217, 222, 237, 237, 239, 240, 243, 245, 246, 250, 253, 254, 260, 264, 266, 269, 271, 273, 273, 278, 293, 298, 303, 304, 311, 313, 313, 314, 321, 323, 324, 325, 326, 329, 339, 340, 341, 346, 358, 359, 362, 362, 363, 369, 382, 386, 397, 406], "ζ = 1/2": [57, 57, 58, 58, 84, 84, 100, 100, 102, 102, 116, 116, 119, 119, 119, 119, 121, 121, 131, 131, 151, 151, 153, 153, 163, 163, 168, 168, 180, 180, 187, 187, 196, 196, 206, 206, 223, 223, 239, 239, 240, 240, 243, 243, 250, 250, 261, 261, 261, 261, 263, 263, 270, 270, 272, 272, 298, 298, 309, 309, 311, 311, 316, 316, 318, 318, 323, 323, 324, 324, 339, 339, 344, 344, 360, 360, 361, 361, 367, 367, 391, 391, 397, 397]}}, "density_of_states": {"bin_width_cm-1": 25, "percent_of_modes": [0, 0, 2, 8, 11, 6, 6, 7, 5, 9, 9, 7, 8, 9, 8, 4, 1]}, "mean_frequency_cm-1": 231, "mean_frequency_by_element_cm-1": {"Ca": 207, "Pt": 112, "Al": 277}, "debye_temperature_of_the_mean_frequency_K": 444, "widest_gap_cm-1": 0, "zero_point_energy_meV_per_atom": 43.0, "vibrational_free_energy_meV_per_atom": {"50 K": 43, "100 K": 41, "200 K": 28, "298 K": 5, "600 K": -105, "1000 K": -310}, "vibrational_entropy_J_per_K_mol_atoms": {"50 K": 1.7, "100 K": 6.9, "200 K": 17.9, "298 K": 26.2, "600 K": 42.6, "1000 K": 55.1}, "isochoric_heat_capacity_J_per_K_mol_atoms": {"50 K": 4.1, "100 K": 11.5, "200 K": 19.5, "298 K": 22.2, "600 K": 24.2, "1000 K": 24.7}, "isochoric_specific_heat_at_298_K_J_per_g_K": 0.342, "mean_on_site_force_constant_N_per_m": {"Ca": 111, "Pt": 165, "Al": 131}, "rms_displacement_along_one_axis_at_298_K_Å": {"Ca": 0.078, "Pt": 0.063, "Al": 0.077}, "rms_displacement_along_one_axis_at_0_K_Å": {"Ca": 0.047, "Pt": 0.029, "Al": 0.05}, "rms_displacement_by_axis_at_298_K_Å": {"Ca": {"a": 0.081, "b": 0.077, "c": 0.076}, "Pt": {"a": 0.061, "b": 0.063, "c": 0.065}, "Al": {"a": 0.072, "b": 0.073, "c": 0.085}}}, "structure": {"cell": {"a": 13.11, "b": 7.624, "c": 9.483}, "sites": [["Ca", "8g", 0.163, 0.1666, 0.25], ["Pt", "4a", 0, 0, 0], ["Pt", "8e", 0.329, 0, 0], ["Al", "4c", 0, 0.8689, 0.25], ["Al", "8f", 0, 0.3334, 0.0556], ["Al", "8g", 0.1023, 0.5578, 0.25], ["Al", "16h", 0.167, 0.1677, 0.5754]], "relaxed_in": "r²SCAN", "starting_structure": "a measured one from the Crystallography Open Database"}, "ground_state": {"method": "r²SCAN", "program": "dft", "energy_above_hull_meV_per_atom": 0, "magnetic_order": "none"}, "notes_on_the_results": {"notes": ["The zone's boundary is listed only where a wave doubles the cell. The softest mode there has 77% of its kinetic energy on Pt and 18% on Al, and moves the atoms mostly along b. Pt moves furthest.", "The spectrum has no gap wider than 6 cm⁻¹."]}, "run_times": {"this_property": ["r²SCAN single point, 113 runs: from 22 s (28 atoms, 256 k-points) to 7.1 min (56 atoms, 128 k-points) on 16 vCPUs, summing to 5.1 h.", "phonopy, phonon spectrum and thermal properties from given force constants (28 atoms): 1 s on 4 vCPUs (AMD EPYC).", "phonopy, phonon density of states from given force constants (28 atoms): 1 s on 4 vCPUs (AMD EPYC).", "phonopy, phonon dispersion from given force constants (28 atoms): 1 s on 4 vCPUs (AMD EPYC).", "Together these used 81 vCPU-hours."]}}